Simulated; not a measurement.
{"film": "Co", "face": "Co(0001)", "precursor": "Co(acac)2", "co_reactants": ["CH3CH2OH"], "abbreviations": {"Hacac": "acetylacetone (enol), C5H8O2", "acac": "acetylacetonate, C5H7O2"}, "about": "A calculated cycle of thermal atomic layer deposition (ALD), in growth on one face of the film itself, so it says nothing of nucleation on another material. Its values are calculated, and use a measurement only where they say so. The precursor and the process may never have been tried, and volatility wasn't calculated. * marks an adsorbed species, (g) a gas and (s) a solid. Formulas show which atoms are joined, and no multiple bonds.", "caveat": "In rev-vdW-DF2's tests of this slab with Cl, CO and an adatom, a finer k-mesh than the energies' moved an energy of adsorption by up to 0.02 eV (1.2%), a wider cell (where the site was the same) by 0.01 eV (0.7%), and more held layers by 0.02 eV (0.9%), where the percentages are of those energies' mean size. r²SCAN+rVV10 makes the clean slab a stronger magnet than rev-vdW-DF2 does (1.80 μB an atom against 1.67), and can stand apart on it: counted from CH₄ and H₂, it puts a C atom 0.67 eV higher, against at most 0.13 on the pure metals without spin.", "series": ["Thermal ALD on Co(0001) with CH3CH2OH, in which the metal's precursor changes", "Thermal ALD on Co(0001) from Co(acac)2, in which the co-reactant changes", "Thermal ALD from Co(acac)2 and CH3CH2OH, in which the film or its face changes"], "conditions": "Co(acac)2 at 10 Pa for 2 s, then CH3CH2OH at 100 Pa for 10 s, each followed by 5 s in vacuum.", "method": {"slab": "The slab was cut from the crystal at rev-vdW-DF2's lattice (a = 2.478, c = 4.003 Å), and is 6.0 Å thick, with its lowest 50% of atoms held. It's a magnet in rev-vdW-DF2, with up to 1.7 μB on an atom, and the learned potentials that proposed its structures take no spin.", "dft": "Plane-wave PAW DFT in our DFT code. Each adsorbed fragment and each step was calculated alone on a slab about 11 to 14 Å wide. Learned potentials proposed poses and paths, and rev-vdW-DF2 gave the structures and the adsorbates' harmonic vibrations. r²SCAN+rVV10, optB88-vdW and RPBE are single points on those. optB88-vdW is close kin to rev-vdW-DF2, so their agreement shows little. RPBE has no dispersion, and can leave a molecule unbound on those structures, which acts as a false barrier to its landing, so its kinetics means little for bulky precursors.", "network": "The steps were listed by rule: the loss of each ligand, the scissions of small fragments, chosen transfers of H and of ligands, and the ways to volatile products. A step outside that list may be faster. A metal complex or silane that any of our cycles doses is taken only in the pose in which it lands, even where a step makes it on the face. Some have a form that is lower by 0.2 to about 2 eV, so such a step can be far too slow. A larger ligand breaks down only by the one or two routes that a rough search with the learned potential PET-MAD found easiest, and takes H in one order. That choice matters: for one Ru precursor, adding other cycles' carbon fragments cut the growth 7 to 600 times, and the precursor's own deposition thousands of times.", "rates": "Harmonic transition-state theory, on the adsorbates' own modes less a saddle's lowest, with those under 50 cm⁻¹ raised to that, and ideal gases with their full entropy. There's no tunnelling, and equivalent paths count once. Diffusion and a molecule's landing in its adsorbed state are assumed to have no barrier. An atom joins or leaves a solid, with no barrier, as a bare adatom. On a flat face a lone one usually lies well above the solid, so the last ligand may leave more easily at a real step or island. A metal atom can also do so with one of the face's O, as at a kink, and in a further run with one halogen. Either can give etching, which may or may not be real. Where DFT's layers of a compound film's own elements, or of Al or Zn, gather into islands, atoms also pass straight between those and the solids, which can speed etching as well as growth, though a step's values are a lone adatom's. Other atoms first have to leave theirs.", "simulation": "Our own mean-field rate equations, with 15 sites a nm² and nothing fitted to measurements, ran from the clean face for up to 100 cycles. Residues can go on building up for thousands, so even a growth that isn't marked as still changing may later fall, or stop. By-products never return, one with a metal, Si or B but no C or H leaves no faster than its vapour pressure in that functional allows (where it isn't also a reactant, and the calculated solids and 100 Pa of O2 can make it up; RPBE's is often many powers of ten above the others', and can give false etching), and the face keeps its structure. In a cycle, residues stay on top and block the face, and a solid that their chemical potentials favour is only noted. The precursor was also run by itself, on the steps that all its cycles on this face share, and once more with its metal's carbides, nitrides, oxides and phosphides free to grow and one atomic layer of the film within reach. Any carbon of its own can also become graphite, with no barrier, in a third such run, and in no other. In those three its own O, and its N except on a nitride, are crowded as its other fragments are. No other solid has a surface of its own, so the model can miss the growth of an oxide that ends a real window. The cycles ended sooner only where they repeated exactly, or were very slow to integrate. Any others are marked as still changing if their deposit varied by over 5% plus 0.005 atoms a nm² in the last 30, unless they swing. A swing's mean can depend on the time steps. Bare foreign adatoms that are under 1e-20 a site name no solid, unless the face also holds islands of them, or bare carbon chains.", "crowding": "A fragment's binding weakens as in DFT's layers of it, or of one with the same two or more atoms other than H, and steeply beyond the densest, which a small cell can make too sharp for a large ligand. Any other, and NH3, is raised by the layer's spreading pressure times its van der Waals footprint, and if it's volatile by at most its binding. Any attraction in DFT's layers is left out, unless single atoms gather into islands. A gas with a calculated vapour pressure counts as volatile above 1e-4 Pa, a sharp switch that can itself start or stop the growth. Only this cycle's own layers lend their curves, so another cycle on this face may crowd the same fragment differently. A molecule that may lie on top of the layer takes almost no room, so one that evaporates slowly can pile up past a layer. A metal complex's saddle is raised as its reactants are, and any other by the mean of its two sides. There are no hydrogen bonds between unlike species, so NH3 and H2O are hindered too much. In 5678 of our rev-vdW-DF2 calculations of a fragment or a saddle in a layer of another, made after this rule was chosen, the mean rise was 0.52 eV, and 0.80 eV by this rule, whose mean error was 0.50 eV (77% of the rises' mean size). 40% of those layers were of O, CO, Cl or F, and 75% on pure metals. A full layer can jam, since a step's products need their whole size in it, which can give a false lack of growth. Growth can be very sensitive to those sizes: making one residue 7% smaller cut one cycle's a hundredfold, and giving fragments that differ only in H their own sizes, in place of one, moved some onsets by over 200 K, in several functionals alike. The model also assumes that H crowds only H, that bare metal atoms crowd only each other, that a co-reactant's own O, N, halogen, Si, B, Al or Zn species crowd only each other (but for O beside a halide or oxide precursor), and that all the rest crowd each other. In DFT's layers those groups do crowd each other. The assumption stands in for a real layer's defects and for reactions on top of it, so the groups' amounts can add up to more than a real face holds. One further run has a single group. Where a layer was calculated in two cells, and its lone fragment binds more strongly in the wider one than in the narrower, that gain is left out, as is any smaller repulsion."}, "checks_against_measurements": ["This model missed our pass mark against published processes (70% of each outcome right, and temperatures within 50 K, better than guessing their median and 75% in order). So did an earlier version, whose cases guided its changes. It ran at its own doses, on flat faces, and is fitted to no case, but wasn't built blind to any. Growth counted, self-limited or not, at any temperature that the paper tried, unless one foreign solid stayed favoured. The figures are rev-vdW-DF2's. Its new cases are too few for a pass. Of 6 processes that grew the metal, it grew it in 3, but all of those are just old cases with one more dose. In 6 that grew an oxide or a nitride, it grew no metal, but nothing else either. For 7 precursors, its temperatures of decomposition were a mean 219 K from the published ones (42% of the absolute temperature; +162 K with its sign), or 120 K (23%; +40 K) if their carbon can become graphite, against 85 K for guessing their median. Many of the published ones are only upper bounds, and one is disputed. On the old cases, which are no test of the changes, it grew the metal in 19 of the 24 that did (RPBE in 4, and rev-vdW-DF2 in 2 if every adsorbate crowds every other), and wrongly in 3 of the 11 that didn't. It was off by 78 K (16%; +58 K) in 18 lowest reported temperatures of growth, against 47 K for guessing, and by 267 K (50%; +255 K) in 8 of decomposition, or 126 K (24%; +37 K) with graphite, against 86 K. Temperatures outside 50 to 650 °C count as those ends, and without graphite 9 of the 15 precursors didn't decompose below 650 °C. Most of the processes that grew the metal burn the ligands of Ru, Rh or Ir, and none confirms the model's growth from a chloride, or of a silicide or an aluminide.", "The model also missed our pass mark on published processes for Co, Cu, Ni, Pt, W and four nitrides, with no silicide or aluminide among them. They were listed beforehand, but the model was then changed after runs on closely related cycles, and a few weren't calculated. In rev-vdW-DF2 it grew the metal in 13 of 15 that did (7 if every adsorbate crowds every other, and 4 in RPBE), though two of those were only a Cu precursor's own decomposition. The count stayed at 13 until more of nitrogen's steps were added, which made it 14, but that came after these results had been seen, so the gain is no test. It grew the metal in just 2 of 12 more that had been set aside as poorer tests. It grew a conducting nitride in 2 of 10 that did, and only from 450 °C. Of 28 that gave an oxide, another nitride or nothing, it wrongly grew the conductor in 11 (4 with that crowding), and nothing in 14. With O₂ or O₃ as the only co-reactant, all 12 processes of Co, Cu, Ni and W really gave oxides, but it gave the metal in 7. It was off by a mean 122 K (23% of the absolute temperature; +89 K with its sign) in 11 lowest reported temperatures of growth, most of all on the nitrides, against 79 K for guessing their median. In 11 temperatures of decomposition, many only bounds and none on Cu or Ni, it was off by 264 K (51%; +264 K), or 135 K (26%; +84 K) with graphite, against 66 K. Those figures count as 650 °C the 2 that didn't grow below that, and the 7 that didn't decompose (1 with graphite).", "Against the tabulated enthalpies of 26 whole reactions of 12 precursors (halides, carbonyls and RuO₄), for each molecule of precursor, the mean absolute error was 1.57 eV (47% of the mean size) in rev-vdW-DF2, 1.59 (47%) in r²SCAN+rVV10, 1.94 (57%) in optB88-vdW and 1.76 (52%) in RPBE. Every one was too far uphill in every method, so the methods' spread doesn't show this error. VASP repeated three of them in all but RPBE, and was a further 0.05 to 0.36 eV uphill (2% to 13% of the error). In rev-vdW-DF2, 93 differences between them of over 0.3 eV (5.1 on average) were 15% off, and 95% had the right sign. So rev-vdW-DF2 missed our pass mark (0.5 eV and 15%). For 3 that burn two precursors' ligands, the mean absolute error was 5.53 eV (8.9% of the mean size) in rev-vdW-DF2, 4.46 (7.1%) in r²SCAN+rVV10, 5.67 (9.1%) in optB88-vdW and 4.88 (7.8%) in RPBE. So rev-vdW-DF2 missed our pass mark (the same).", "Against 15 barriers of small molecules on Ru, Rh, Ir and NiAl, derived from measurements (three are those of functionals that match molecular beams, one of them RPBE), the mean absolute error was 0.41 eV (46% of the mean size) in rev-vdW-DF2, 0.50 (55%) in r²SCAN+rVV10, 0.35 (39%) in optB88-vdW and 0.16 (18%) in RPBE. On average rev-vdW-DF2 put the 7 from the gas 0.56 eV (77%) too low, the 5 splittings on the surface 0.29 eV (31%) too low and the 3 recombinations 0.28 eV (22%) too high. In rev-vdW-DF2, 29 differences between them of over 0.2 eV (0.87 on average) were 58% off, and 86% had the right sign. So rev-vdW-DF2 missed our pass mark (0.2 eV and 25%, with differences under 50% off and 85% right in sign). RPBE met it. Trends between faces are barely tested. No measured case had a halogen, a precursor or a large ligand, or was on Mo or a silicide.", "Against 9 binding energies of H, O and small molecules on Ru, Rh and Ir, derived from measurements, the mean absolute error was 0.33 eV (29% of the mean size) in rev-vdW-DF2, 0.49 (43%) in r²SCAN+rVV10, 0.33 (29%) in optB88-vdW and 0.29 (25%) in RPBE. In rev-vdW-DF2, all of them were too strong. RPBE's error is mostly that of NH₃ and two alkanes, which it binds too weakly or not at all. In rev-vdW-DF2, 7 differences between them of over 0.2 eV (0.61 on average) were 25% off, and 100% had the right sign. So rev-vdW-DF2 missed our pass mark (0.2 eV and 25%, with differences under 50% off and 85% right in sign). Trends between faces are barely tested. No measured case had a halogen, a precursor or a large ligand, or was on Mo or a compound."], "this_network": {"fragments": 67, "steps": {"with a saddle": 89, "with no saddle on their lowest proposed path": 3, "with an estimated top": 4}, "layers": 11}, "how_steps_are_given": "Each functional's list is the reaction energy and the barrier (electronic, in eV), and log10 of the rate constant per second at 200, 300 and 400 °C. All are for the bare face, and count from reactants that lie apart, so crowding changes them. A rate is the constant times each reactant's coverage, and a landing's is for one site at its dose's pressure. The bonds and the prefactor are rev-vdW-DF2's, and the prefactor goes with the electronic barrier at 300 °C. The lists of fastest steps rank only scissions, chosen transfers and desorption, and not additions or most other reverse steps, which may be faster.", "cycle": {"simulation": "rev-vdW-DF2's at 400 °C", "outcome": "no growth of Co, with solid C favoured", "route": "A closed route for one unit of film, which doesn't run at any useful rate. It's pieced together from the commonest steps in any of that simulation's cycles, with a preference for taking up a co-reactant and for ordinary by-products.", "net": {"reaction": "Co(acac)2(g) + CH3CH2OH(g) → Co(s) + CH3CHO(g) + 4 C2H4(g) + 2 CO2(g)", "electronic energy, and free energy at 200, 300 and 400 °C with each gas at 1 bar, in eV": {"rev-vdW-DF2": [2.88, -1.28, -2.06, -2.83], "r²SCAN+rVV10": [3.77, -0.4, -1.17, -1.94], "optB88-vdW": [2.89, -1.28, -2.06, -2.82], "RPBE": [1.46, -2.71, -3.48, -4.25]}, "agreement": "The functionals agree on the sign at 300 °C, where they differ by up to 2.31 eV, or 105% of its mean size.", "by_other_methods": {"about": "Enthalpy at 298 K, partly from measurement. The gases and the solid's free atoms are in each method, in Gaussians, with rev-vdW-DF2's vibrations. The atoms condense by their elements' measured enthalpies of sublimation (CRC Handbook, 2000), and a compound forms from its elements in rev-vdW-DF2. It has no spin–orbit coupling, whose lowering of a heavy atom would put deposition further downhill. No rate or simulation uses it. Against the tabulated enthalpies of 12 reductions of gaseous halides and oxides by H₂, the mean absolute error was 0.46 eV (20% of the mean size) in ωB97M-V, 0.55 (23%) in ωB97M(2) and 0.35 (15%) in CCSD(T). So ωB97M-V missed our pass mark (0.5 eV and 15%). On the 26 reactions by which the slabs' methods were checked, the mean absolute error was 0.72 eV (21% of the mean size) in ωB97M-V, 0.85 (25%) in ωB97M(2) and 0.32 (9.4%) in CCSD(T). On the 3 that burn ligands, the mean absolute error was 1.68 eV (2.7% of the mean size) in ωB97M-V, 1.68 (2.7%) in ωB97M(2) and 0.32 (2.1%) in CCSD(T) (on the 1 that gave a value). No scored case had Rh or Ir. The double hybrid ωB97M(2) can break down on Ni and Co complexes: it gives 4.0 eV for Ni(CO)4 → Ni + 4 CO, over twice CCSD(T)'s 1.9. No scored case had Co.", "enthalpy_at_25_°C_eV": {"ωB97M-V": 2.71, "ωB97M(2)": 2.79}}}, "doses": [{"dose": "Co(acac)2", "sum": "Co(acac)2(g) + 2 CHCC* → Co(s) + 4 C2H4(g) + 2 CO2(g) + 6 C*", "steps": [{"step": "Co(acac)2(g) → Co(acac)2*", "rev-vdW-DF2": [-2.58, 0.0, 3.7, 3.7, 3.6], "r²SCAN+rVV10": [-2.63, 0.0, 3.7, 3.7, 3.6], "optB88-vdW": [-2.51, 0.0, 3.7, 3.7, 3.6], "RPBE": [1.26, 1.26, -17.5, -15.1, -13.5]}, {"step": "Co(acac)2* → Co(CH3C(O)CHC(CH2)O)(acac)* + H*", "rev-vdW-DF2": [-0.37, 0.32, 10.5, 10.9, 11.2], "r²SCAN+rVV10": [-0.37, 0.38, 9.9, 10.4, 10.7], "optB88-vdW": [-0.29, 0.43, 9.4, 10.0, 10.4], "RPBE": [-0.11, 0.6, 7.6, 8.5, 9.1], "bonds_at_the_saddle": "C–H 1.46 Å", "log10_prefactor": 13.7}, {"step": "Co(CH3C(O)CHC(CH2)O)(acac)* → Co(acac)* + CH3C(O)CHC(CH2)O*", "note": "Its lowest proposed path only rose, with no saddle, so the barrier is a lower bound for that path.", "rev-vdW-DF2": [0.42, 0.75, 6.0, 7.2, 8.1], "r²SCAN+rVV10": [0.27, 0.29, 10.9, 11.3, 11.6], "optB88-vdW": [0.57, 0.84, 5.0, 6.5, 7.5], "RPBE": [0.26, 0.73, 6.1, 7.4, 8.2], "log10_prefactor": 13.8}, {"step": "Co(acac)* → Co(CH3C(O)CHC(CH2)O)* + H*", "rev-vdW-DF2": [-0.4, 0.44, 9.1, 9.8, 10.3], "r²SCAN+rVV10": [-0.47, 0.38, 9.8, 10.4, 10.8], "optB88-vdW": [-0.26, 0.45, 9.0, 9.7, 10.2], "RPBE": [-0.11, 0.32, 10.4, 10.9, 11.2], "bonds_at_the_saddle": "C–H 1.44 Å", "log10_prefactor": 13.7}, {"step": "Co(CH3C(O)CHC(CH2)O)* → Co* + CH3C(O)CHC(CH2)O*", "rev-vdW-DF2": [0.38, 0.68, 4.9, 6.2, 7.1], "r²SCAN+rVV10": [0.38, 0.38, 8.3, 9.0, 9.5], "optB88-vdW": [0.34, 0.62, 5.5, 6.7, 7.5], "RPBE": [0.35, 0.68, 4.8, 6.1, 7.0], "bonds_at_the_saddle": "Co–O 2.65 Å", "log10_prefactor": 12.1}, {"step": "CH3C(O)CHC(CH2)O* → CH2C(O)CHC(CH2)O* + H*", "times": "2", "rev-vdW-DF2": [-0.13, 0.78, 6.0, 7.2, 8.1], "r²SCAN+rVV10": [-0.29, 0.96, 4.1, 5.7, 6.8], "optB88-vdW": [-0.01, 0.84, 5.4, 6.7, 7.7], "RPBE": [0.14, 0.9, 4.7, 6.2, 7.2], "bonds_at_the_saddle": "C–H 1.51 Å", "log10_prefactor": 14.1}, {"step": "CH2C(O)CHC(CH2)O* → CH2C(O)CHC(CH)O* + H*", "times": "2", "rev-vdW-DF2": [0.21, 0.79, 6.2, 7.5, 8.4], "r²SCAN+rVV10": [0.13, 0.98, 4.2, 5.8, 7.0], "optB88-vdW": [0.27, 0.86, 5.5, 6.9, 7.8], "RPBE": [0.32, 0.91, 4.9, 6.4, 7.5], "bonds_at_the_saddle": "C–H 1.76 Å", "log10_prefactor": 14.5}, {"step": "CH2C(O)CHC(CH)O* → CH2C(O)CHC(C)O* + H*", "times": "2", "rev-vdW-DF2": [0.07, 0.61, 7.7, 8.7, 9.4], "r²SCAN+rVV10": [0.25, 0.79, 5.8, 7.1, 8.0], "optB88-vdW": [0.12, 0.66, 7.1, 8.2, 9.0], "RPBE": [0.15, 0.7, 6.7, 7.8, 8.7], "bonds_at_the_saddle": "C–H 1.65 Å", "log10_prefactor": 14.0}, {"step": "CH2C(O)CHC(C)O* → CH2C(O)CHCC* + O*", "times": "2", "rev-vdW-DF2": [-0.54, 0.99, 3.2, 5.0, 6.3], "r²SCAN+rVV10": [-0.34, 0.92, 4.0, 5.7, 6.8], "optB88-vdW": [-0.6, 0.98, 3.4, 5.2, 6.4], "RPBE": [-0.66, 1.08, 2.3, 4.3, 5.6], "bonds_at_the_saddle": "C–O 1.89 Å", "log10_prefactor": 13.8}, {"step": "CH2C(O)CHCC* → CCCHCO* + CH2*", "times": "2", "rev-vdW-DF2": [0.35, 0.65, 7.2, 8.3, 9.0], "r²SCAN+rVV10": [0.61, 0.66, 7.1, 8.2, 9.0], "optB88-vdW": [0.42, 0.73, 6.3, 7.5, 8.4], "RPBE": [0.44, 0.76, 6.0, 7.3, 8.2], "bonds_at_the_saddle": "C–C 1.97 Å", "log10_prefactor": 14.0}, {"step": "CCCHCO* → CHCC* + CO*", "times": "2", "rev-vdW-DF2": [-0.33, 0.53, 8.2, 9.2, 9.9], "r²SCAN+rVV10": [-0.25, 0.49, 8.7, 9.6, 10.2], "optB88-vdW": [-0.3, 0.53, 8.2, 9.2, 9.9], "RPBE": [-0.38, 0.32, 10.5, 11.0, 11.4], "bonds_at_the_saddle": "C–C 1.68 Å", "log10_prefactor": 13.9}, {"step": "CHCC* → C2* + CH*", "times": "4", "rev-vdW-DF2": [0.15, 1.06, 1.6, 3.6, 4.9], "r²SCAN+rVV10": [0.31, 1.14, 0.8, 2.8, 4.3], "optB88-vdW": [0.1, 1.03, 1.9, 3.8, 5.1], "RPBE": [0.17, 1.09, 1.3, 3.3, 4.7], "bonds_at_the_saddle": "C–C 2.19 Å", "log10_prefactor": 12.9}, {"step": "CO* + O* → CO2*", "times": "2", "rev-vdW-DF2": [1.2, 1.43, -2.2, 0.5, 2.4], "r²SCAN+rVV10": [1.07, 1.16, 0.7, 2.8, 4.4], "optB88-vdW": [1.15, 1.41, -2.0, 0.6, 2.5], "RPBE": [0.49, 1.3, -0.8, 1.6, 3.3], "bonds_at_the_saddle": "O–C 1.59 Å", "log10_prefactor": 13.0}, {"step": "CO2* → CO2(g)", "times": "2", "rev-vdW-DF2": [0.16, 0.16, 12.5, 12.6, 12.7], "r²SCAN+rVV10": [0.23, 0.23, 11.7, 12.0, 12.1], "optB88-vdW": [0.21, 0.21, 11.9, 12.1, 12.3], "RPBE": [-0.07, 0.0, 13.0, 13.1, 13.1], "log10_prefactor": 14.0}, {"step": "CH2* → CH* + H*", "times": "2", "rev-vdW-DF2": [-0.38, 0.19, 11.6, 11.9, 12.1], "r²SCAN+rVV10": [-0.24, 0.37, 9.7, 10.3, 10.7], "optB88-vdW": [-0.37, 0.22, 11.3, 11.6, 11.8], "RPBE": [-0.31, 0.25, 11.0, 11.4, 11.6], "bonds_at_the_saddle": "C–H 1.58 Å", "log10_prefactor": 13.5}, {"step": "CH* → C* + H*", "times": "6", "rev-vdW-DF2": [0.28, 1.03, 3.3, 5.1, 6.3], "r²SCAN+rVV10": [0.4, 1.22, 1.3, 3.4, 4.9], "optB88-vdW": [0.33, 1.09, 2.7, 4.5, 5.9], "RPBE": [0.44, 1.2, 1.6, 3.6, 5.1], "bonds_at_the_saddle": "C–H 1.66 Å", "log10_prefactor": 14.2}, {"step": "C2* + H* → CHC*", "times": "4", "rev-vdW-DF2": [-0.48, 0.74, 5.9, 7.3, 8.3], "r²SCAN+rVV10": [-0.34, 0.94, 3.8, 5.6, 6.8], "optB88-vdW": [-0.49, 0.76, 5.7, 7.1, 8.1], "RPBE": [-0.53, 0.78, 5.5, 7.0, 8.0], "bonds_at_the_saddle": "C–H 1.69 Å", "log10_prefactor": 13.9}, {"step": "CHC* + H* → C2H2*", "times": "4", "rev-vdW-DF2": [-0.25, 0.68, 6.4, 7.6, 8.5], "r²SCAN+rVV10": [-0.32, 0.85, 4.6, 6.2, 7.3], "optB88-vdW": [-0.28, 0.7, 6.2, 7.5, 8.4], "RPBE": [-0.34, 0.73, 5.9, 7.2, 8.2], "bonds_at_the_saddle": "C–H 1.68 Å", "log10_prefactor": 13.6}, {"step": "C2H2* + H* → CH2CH*", "times": "4", "rev-vdW-DF2": [0.77, 0.94, 2.6, 4.4, 5.7], "r²SCAN+rVV10": [0.94, 0.98, 2.2, 4.1, 5.4], "optB88-vdW": [0.68, 0.93, 2.7, 4.5, 5.8], "RPBE": [0.64, 0.89, 3.1, 4.8, 6.0], "bonds_at_the_saddle": "C–H 1.22 Å", "log10_prefactor": 12.7}, {"step": "CH2CH* + H* → C2H4*", "times": "4", "rev-vdW-DF2": [-0.03, 0.49, 7.9, 8.9, 9.5], "r²SCAN+rVV10": [-0.16, 0.5, 7.9, 8.8, 9.5], "optB88-vdW": [-0.08, 0.53, 7.5, 8.5, 9.2], "RPBE": [-0.15, 0.53, 7.4, 8.5, 9.2], "bonds_at_the_saddle": "C–H 1.67 Å", "log10_prefactor": 13.2}, {"step": "C2H4* → C2H4(g)", "times": "4", "rev-vdW-DF2": [1.15, 1.15, 4.5, 6.6, 8.0], "r²SCAN+rVV10": [1.33, 1.33, 2.7, 5.1, 6.7], "optB88-vdW": [1.04, 1.04, 5.7, 7.6, 8.9], "RPBE": [0.28, 0.28, 13.0, 13.1, 13.1], "log10_prefactor": 16.7}, {"step": "Co* → Co(s)", "reaction_energy_eV": {"rev-vdW-DF2": -1.03, "r²SCAN+rVV10": -0.95, "optB88-vdW": -0.98, "RPBE": -0.94}}]}, {"dose": "CH3CH2OH", "sum": "CH3CH2OH(g) + 6 C* → CH3CHO(g) + 2 CHCC*", "steps": [{"step": "CH3CH2OH(g) → CH3CH2OH*", "rev-vdW-DF2": [-0.64, 0.0, 5.1, 5.0, 5.0], "r²SCAN+rVV10": [-0.78, 0.0, 5.1, 5.0, 5.0], "optB88-vdW": [-0.7, 0.0, 5.1, 5.0, 5.0], "RPBE": [0.07, 0.07, 0.5, 0.9, 1.2]}, {"step": "CH3CH2OH* → CH3CH2O* + H*", "rev-vdW-DF2": [-0.85, 0.73, 6.7, 7.8, 8.6], "r²SCAN+rVV10": [-1.09, 0.58, 8.4, 9.2, 9.7], "optB88-vdW": [-0.82, 0.79, 6.2, 7.3, 8.1], "RPBE": [-0.57, 0.88, 5.1, 6.5, 7.4], "bonds_at_the_saddle": "O–H 1.24 Å", "log10_prefactor": 14.2}, {"step": "CH3CH2O* → CH3CHO* + H*", "rev-vdW-DF2": [0.31, 0.85, 5.4, 6.7, 7.6], "r²SCAN+rVV10": [0.35, 0.84, 5.4, 6.8, 7.7], "optB88-vdW": [0.4, 0.95, 4.3, 5.8, 6.9], "RPBE": [0.53, 1.04, 3.4, 5.0, 6.2], "bonds_at_the_saddle": "C–H 1.55 Å", "log10_prefactor": 14.2}, {"step": "CH3CHO* → CH3CHO(g)", "rev-vdW-DF2": [0.97, 0.97, 8.0, 9.7, 10.8], "r²SCAN+rVV10": [1.27, 1.27, 4.8, 7.0, 8.5], "optB88-vdW": [0.97, 0.97, 8.0, 9.6, 10.8], "RPBE": [-0.06, 0.0, 13.0, 13.1, 13.1], "log10_prefactor": 18.2}, {"step": "C* + H* → CH*", "times": "2", "rev-vdW-DF2": [-0.28, 0.75, 5.6, 7.0, 8.0], "r²SCAN+rVV10": [-0.4, 0.82, 4.9, 6.4, 7.5], "optB88-vdW": [-0.33, 0.76, 5.5, 7.0, 8.0], "RPBE": [-0.44, 0.75, 5.6, 7.0, 8.0], "bonds_at_the_saddle": "C–H 1.66 Å", "log10_prefactor": 13.7}, {"step": "2 C* → C2*", "times": "2", "rev-vdW-DF2": [-0.29, 1.16, 1.1, 3.2, 4.8], "r²SCAN+rVV10": [-1.29, 0.87, 4.3, 5.9, 7.0], "optB88-vdW": [-0.31, 1.18, 0.9, 3.1, 4.6], "RPBE": [-0.58, 1.06, 2.2, 4.2, 5.5], "bonds_at_the_saddle": "C–C 1.90 Å", "log10_prefactor": 13.5}, {"step": "C2* + CH* → CHCC*", "times": "2", "rev-vdW-DF2": [-0.15, 0.91, 3.1, 4.8, 6.0], "r²SCAN+rVV10": [-0.31, 0.83, 3.9, 5.5, 6.6], "optB88-vdW": [-0.1, 0.93, 2.9, 4.6, 5.9], "RPBE": [-0.17, 0.92, 3.0, 4.7, 5.9], "bonds_at_the_saddle": "C–C 2.19 Å", "log10_prefactor": 12.8}]}]}, "competing_reactions": {"fastest_steps_of_each_reactant_and_ligand": {"Co(acac)2*": [{"step": "Co(acac)2* → Co(CH3C(O)CHC(CH2)O)(acac)* + H*", "values": "as above"}, {"step": "Co(acac)2* → Co(acac)* + acac*", "note": "Its top isn't a converged saddle, but is held where a learned potential's was.", "rev-vdW-DF2": [0.16, 0.1, 2.2, 3.7], "r²SCAN+rVV10": [-0.04, 0.97, 2.6, 4.3, 5.5], "optB88-vdW": [0.28, 1.38, -1.8, 0.7, 2.4], "RPBE": [0.0, 1.44, -2.4, 0.2, 2.0], "log10_prefactor": 12.8}, {"step": "Co(acac)2* + H* → Co(acac)* + Hacac*", "note": "Its top isn't a converged saddle, but is held where a learned potential's was.", "rev-vdW-DF2": [0.85, -3.3, -0.1, 2.2], "r²SCAN+rVV10": [0.94, 1.54, -2.3, 0.8, 2.9], "optB88-vdW": [0.96, 1.66, -3.6, -0.4, 1.9], "RPBE": [0.6, 1.37, -0.5, 2.2, 4.1], "log10_prefactor": 14.3}, {"step": "Co(acac)2* → Co(acac)2(g)", "rev-vdW-DF2": [2.58, 2.58, -6.7, -1.8, 1.6], "r²SCAN+rVV10": [2.63, 2.63, -7.2, -2.3, 1.2], "optB88-vdW": [2.51, 2.51, -6.0, -1.3, 2.0], "RPBE": [-1.26, 0.0, 13.0, 13.1, 13.1], "log10_prefactor": 20.8}], "CH3CH2OH*": [{"step": "acac* + CH3CH2OH* → Hacac* + CH3CH2O*", "rev-vdW-DF2": [-0.16, 0.2, 11.3, 11.4, 11.5], "r²SCAN+rVV10": [-0.12, 0.19, 11.3, 11.4, 11.5], "optB88-vdW": [-0.14, 0.23, 10.9, 11.1, 11.2], "RPBE": [0.04, 0.52, 7.8, 8.5, 9.0], "bonds_at_the_saddle": "O–H 1.16 Å, O–H 1.26 Å", "log10_prefactor": 13.1}, {"step": "CH3CH2OH* → CH3CH2OH(g)", "rev-vdW-DF2": [0.64, 0.64, 10.0, 11.0, 11.7], "r²SCAN+rVV10": [0.78, 0.78, 8.5, 9.8, 10.6], "optB88-vdW": [0.7, 0.7, 9.4, 10.5, 11.2], "RPBE": [-0.07, 0.0, 13.0, 13.1, 13.1], "log10_prefactor": 16.7}, {"step": "CH3CH2OH* → CH3CH2O* + H*", "values": "as above"}], "acac*": [{"step": "acac* + CH3CH2OH* → Hacac* + CH3CH2O*", "values": "as above"}, {"step": "acac* → CH3C(O)CHC(CH2)O* + H*", "rev-vdW-DF2": [-0.12, 0.85, 5.8, 7.1, 8.1], "r²SCAN+rVV10": [-0.06, 0.93, 4.9, 6.4, 7.5], "optB88-vdW": [0.0, 0.94, 4.8, 6.3, 7.4], "RPBE": [0.15, 1.02, 3.9, 5.6, 6.8], "bonds_at_the_saddle": "C–H 1.54 Å", "log10_prefactor": 14.6}]}, "the_precursor_alone": {"about": "One dose and purge of the precursor on the clean face at 400 °C, in rev-vdW-DF2's simulation.", "gases_given_off_less_taken_up_per_nm2": {"H2(g)": 16, "CO(g)": 9.0, "Co(acac)2(g)": -2.3, "CO2(g)": 0.14}, "left_on_each_nm2": {"C*": 14}, "one_of_its_routes": "Co(acac)2(g) → Co(s) + 4 CO(g) + 7 H2(g) + 6 C*", "steps": [{"step": "Co(acac)2(g) → Co(acac)2*", "values": "as above"}, {"step": "Co(acac)2* → Co(CH3C(O)CHC(CH2)O)(acac)* + H*", "values": "as above"}, {"step": "Co(CH3C(O)CHC(CH2)O)(acac)* → Co(acac)* + CH3C(O)CHC(CH2)O*", "values": "as above"}, {"step": "Co(acac)* → Co(CH3C(O)CHC(CH2)O)* + H*", "values": "as above"}, {"step": "Co(CH3C(O)CHC(CH2)O)* → Co* + CH3C(O)CHC(CH2)O*", "values": "as above"}, {"step": "CH3C(O)CHC(CH2)O* → CH2C(O)CHC(CH2)O* + H*", "times": "2", "values": "as above"}, {"step": "CH2C(O)CHC(CH2)O* → CH2C(O)CHC(CH)O* + H*", "times": "2", "values": "as above"}, {"step": "CH2C(O)CHC(CH)O* → CH2C(O)CHC(C)O* + H*", "times": "2", "values": "as above"}, {"step": "CH2C(O)CHC(C)O* → CC(O)CHCO* + CH2*", "times": "2", "rev-vdW-DF2": [0.73, 0.98, 3.9, 5.6, 6.8], "r²SCAN+rVV10": [1.36, 1.36, -0.2, 2.2, 3.9], "optB88-vdW": [0.77, 1.02, 3.5, 5.2, 6.5], "RPBE": [0.57, 1.0, 3.7, 5.4, 6.6], "bonds_at_the_saddle": "C–C 2.04 Å", "log10_prefactor": 14.2}, {"step": "CC(O)CHCO* → OCCHCO* + C*", "times": "2", "rev-vdW-DF2": [-0.1, 0.62, 6.8, 7.9, 8.6], "r²SCAN+rVV10": [0.21, 0.81, 4.8, 6.2, 7.2], "optB88-vdW": [-0.12, 0.62, 6.8, 7.9, 8.6], "RPBE": [0.04, 0.74, 5.5, 6.8, 7.7], "bonds_at_the_saddle": "C–C 1.92 Å", "log10_prefactor": 13.3}, {"step": "OCCHCO* → CHCO* + CO*", "times": "2", "rev-vdW-DF2": [-0.78, 0.45, 9.2, 10.0, 10.6], "r²SCAN+rVV10": [-0.72, 0.51, 8.6, 9.5, 10.1], "optB88-vdW": [-0.73, 0.47, 8.9, 9.8, 10.4], "RPBE": [-0.91, 0.27, 11.1, 11.5, 11.9], "bonds_at_the_saddle": "C–C 1.73 Å", "log10_prefactor": 13.9}, {"step": "CHCO* → CO* + CH*", "times": "2", "rev-vdW-DF2": [-0.47, 0.44, 8.9, 9.7, 10.2], "r²SCAN+rVV10": [-0.01, 0.66, 6.5, 7.7, 8.5], "optB88-vdW": [-0.53, 0.42, 9.1, 9.8, 10.3], "RPBE": [-0.51, 0.37, 9.6, 10.3, 10.7], "bonds_at_the_saddle": "C–C 1.76 Å", "log10_prefactor": 13.5}, {"step": "CO* → CO(g)", "times": "4", "rev-vdW-DF2": [1.79, 1.79, -2.8, 0.4, 2.6], "r²SCAN+rVV10": [1.69, 1.69, -1.8, 1.2, 3.3], "optB88-vdW": [1.71, 1.71, -2.0, 1.0, 3.2], "RPBE": [1.22, 1.22, 3.2, 5.3, 6.8], "log10_prefactor": 16.1}, {"step": "CH2* → CH* + H*", "times": "2", "values": "as above"}, {"step": "CH* → C* + H*", "times": "4", "values": "as above"}, {"step": "2 H* → H2*, with no saddle by assumption", "times": "7", "note": "Many starts of H2* fell apart as they relaxed on the learned potential PET-MAD, so the simulation lets it split and rejoin with no saddle, beside any path that has one. DFT didn't test that.", "reaction_energy_eV": {"rev-vdW-DF2": 0.81, "r²SCAN+rVV10": 0.94, "optB88-vdW": 0.78, "RPBE": 0.78}}, {"step": "H2* → H2(g)", "times": "7", "rev-vdW-DF2": [0.29, 0.29, 11.6, 12.0, 12.3], "r²SCAN+rVV10": [0.34, 0.34, 11.0, 11.6, 11.9], "optB88-vdW": [0.22, 0.22, 12.4, 12.7, 12.9], "RPBE": [0.02, 0.02, 13.0, 13.1, 13.1], "log10_prefactor": 14.6}, {"step": "Co* → Co(s)", "values": "as above"}]}, "by_thermodynamics": {"about": "Each reactant's most favourable overall reaction by itself or with the film, whatever its rate, among the calculated solids and this network's gases, by rev-vdW-DF2's free energy at 300 °C.", "Co(acac)2": {"reaction": "Co(acac)2(g) → Co(s) + 9/2 C(s) + 2 CO2(g) + 7/2 CH4(g)", "electronic energy, and free energy at 200, 300 and 400 °C with each gas at 1 bar, in eV": {"rev-vdW-DF2": [-2.98, -6.06, -6.64, -7.2], "r²SCAN+rVV10": [-2.51, -5.58, -6.16, -6.72], "optB88-vdW": [-2.88, -5.96, -6.53, -7.1], "RPBE": [-3.25, -6.33, -6.91, -7.47]}, "agreement": "The functionals agree on the sign at 300 °C, where they differ by up to 0.75 eV, or 11% of its mean size."}, "CH3CH2OH": {"reaction": "CH3CH2OH(g) → 1/2 CO2(g) + 3/2 CH4(g)", "electronic energy, and free energy at 200, 300 and 400 °C with each gas at 1 bar, in eV": {"rev-vdW-DF2": [-0.68, -1.36, -1.48, -1.6], "r²SCAN+rVV10": [-0.68, -1.36, -1.48, -1.6], "optB88-vdW": [-0.71, -1.4, -1.52], "RPBE": [-0.92, -1.61, -1.72, -1.84]}}}, "decomposition_in_the_gas": {"method": "Single points in Gaussian bases in our DFT code, on PBE0-D3(BJ) structures, for the single steps that a search with the learned potential OrbMol-v2 found likeliest. Saddles have transition-state theory's rates, and bonds that break without one a ceiling, from rejoining at every collision. The rates are for 10 Pa of the vapour in 100 Pa of N2, and are forward ones alone, so less is lost where the products rejoin. Surfaces, chains and routes of several steps aren't counted, and can be far faster. Against 5 measured rates of silanes' and aluminium alkyls' eliminations at high pressure, the rates were off by a mean factor of 18.1 in ωB97M-V, 19.8 in PBE0-D3(BJ) and 86.0 in r²SCAN-D4. As free-energy barriers, in ωB97M-V, 8 differences between them of over 0.2 eV (0.68 on average) were 29% off, and 100% had the right sign. So ωB97M-V missed our pass mark (tenfold, with differences under 50% off and 85% right in sign). No transition metal's rate was checked, nor the slowing at low pressure. These rates aren't in the simulation.", "Co(acac)2": {"fastest_at_400_°C": "Co(acac)2 → Co(acac)(CH3) + CH3C(O)CHCO", "log10 of a ceiling on the calculated channels' forward rate per second at 200, 300 and 400 °C": {"ωB97M-V": [-13.3, -8.4, -4.9], "PBE0-D3(BJ)": [-13.6, -8.6, -5.1], "r²SCAN-D4": [-11.6, -6.2, -3.0], "ωB97M(2)": [-12.9, -8.0, -4.6]}}, "CH3CH2OH": {"fastest_at_400_°C": "CH3CH2OH → C2H4 + H2O", "log10 of the calculated channels' forward rate per second at 200, 300 and 400 °C": {"ωB97M-V": [-16.4, -11.2, -7.5], "PBE0-D3(BJ)": [-16.1, -10.9, -7.2], "r²SCAN-D4": [-14.7, -9.7, -6.2], "ωB97M(2)": [-16.9, -11.6, -7.8], "CCSD(T)": [-17.1, -11.8, -7.9]}}}}, "simulated_growth": {"about": "Simulated every 25 °C. Growth is the metal's atoms a nm² in the last cycle, and counts from 0.15. It's unlimited, as in chemical vapour deposition, if it's over 30 or if a dose of the precursor by itself still deposits over a quarter as much after 200 to 1,900 s of it, on the shared steps, which lack any traps or routes that this cycle's add. That deposit may then still be changing, by tenfold or more. What one reactant deposits otherwise is named at about that share, and etching is a net loss of the metal. Such rates assume an endless supply of gas. Self-limited growth needn't be saturated, since the cycle may clear the residues that stop a reactant by itself. A window is where growth is self-limited, the metal's share of the deposit is within 9 at.% of the film's, the precursor doesn't go on depositing with its residues, and no foreign solid is named. One is named only if it's favoured at the end of every dose (in unlimited growth, of the precursor's), among the elements and the incomplete set of compounds, nearly all binary, that were calculated. The face also has to hold over one atom a nm² of each of its foreign elements, even if only in whole ligands, so a solid may be favoured within a window too. Of several, the one that gains most for each of its atoms is named, though another may be more stable. Where the cycles swing, and no solid passes that test in all of them, one that passes it in over half of them is named. All four functionals put every checked deposition from a halide, a carbonyl or RuO4 too far uphill, by about half of its enthalpy's mean size, so a lack of growth, or etching, may be false even where they agree.", "doubt": "With no Hubbard U, rev-vdW-DF2 forms CoO from its elements with a static energy of -1.58 eV, 32% less in size than r²SCAN+rVV10's -2.33, so it may miss an oxide. The precursor's carbon has no sink in the model's main runs, so any that stays shuts the face, and limits the growth by assumption. A lack of deposition by the precursor alone, or a window's upper end, is therefore no sign that it's stable. In the other limit, if its carbon can also become graphite with no barrier, which may be too easy, the precursor alone first goes on depositing at 150 °C in rev-vdW-DF2. Only bare C atoms and chains become graphite, so any other fragments can jam the face, and delay that by over 100 K. Each functional takes free Co(acac)2 at its own lowest spin, with 1 unpaired electron in rev-vdW-DF2, but 3 in r²SCAN+rVV10. On the face they all began from rev-vdW-DF2's spin, so one that favours another may bind it too weakly, by up to several tenths of an eV. Near or below the simulated amounts of C*, DFT's layers rebuild the face or react, so their saturation is unsure, and a real face may go on reacting.", "rev-vdW-DF2": {"outcomes": {"50 to 650 °C": "no growth of Co, with solid C favoured"}, "°C": [100, 150, 200, 250, 300, 350, 400], "Co in a cycle": [0, 0, 0, 0, 0, 0, 0], "Co from the precursor alone, with no sink for its carbon": [0, 0, 0, 0, 0, 0, 0], "Co from the precursor alone, if its residues can form solids, and its carbon graphite, with no barrier": [0, 0.22, 7.0, 100, 940, 5800, 26000], "C left in broken ligands by its first dose": [12, 12, 14, 14, 14, 14, 14], "at_400_°C_where_the_cycles_give_no_growth": {"left_on_each_nm2": {"C*": 14}, "most_limiting_step": "None was found within a few cycles, but making C2H2* → C2H2(g) ten times faster both ways helps later. Over the last 20 of 200 more cycles the mean growth is 8.1e-06 with that haste, and 2.4e-08 without. No other step was followed so long."}}, "r²SCAN+rVV10": {"outcomes": {"50 to 650 °C": "no growth of Co, with solid C favoured"}, "°C": [100, 150, 200, 250, 300, 350, 400], "Co in a cycle": [0, 0, 0, 0, 0, 0, 0], "Co from the precursor alone, with no sink for its carbon": [0, 0, 0, 0, 0, 0, 0], "Co from the precursor alone, if its residues can form solids, and its carbon graphite, with no barrier": [0, 0.0071, 0.5, 5.6, 33, 21, 8.0], "where_the_layer_swings_from_cycle_to_cycle_so_that_the_last_ones'_mean_is_given": "150 to 175 °C", "C left in broken ligands by its first dose": [12, 12, 13, 12, 12, 11, 9.0], "at_400_°C_where_the_cycles_give_no_growth": {"left_on_each_nm2": {"C2*": 3.7, "CHCC*": 0.85, "C*": 0.63}, "most_limiting_step": "CH3CH2OH* → CH3CH2O* + H*, in the dose and purge of CH3CH2OH. Its barrier on the bare face is 0.58 eV. Made ten times faster both ways, it raises the growth a few cycles later from 0.00042 to 0.091, the most of 7 tried that pile up no residue. Over the last 20 of 200 more cycles the mean growth is 0.14 with that haste, and 0.00033 without."}}, "optB88-vdW": {"outcomes": {"50 to 650 °C": "no growth of Co, with solid C favoured"}, "°C": [100, 150, 200, 250, 300, 350, 400], "Co in a cycle": [0, 0, 0, 0, 0, 0, 0], "Co from the precursor alone, with no sink for its carbon": [0, 0, 0, 0, 0, 0, 0], "Co from the precursor alone, if its residues can form solids, and its carbon graphite, with no barrier": [0.017, 0.68, 18, 220, 1300, 1200, 58], "C left in broken ligands by its first dose": [11, 11, 14, 14, 13, 13, 14], "at_400_°C_where_the_cycles_give_no_growth": {"left_on_each_nm2": {"C*": 14, "C2*": 0.064}, "most_limiting_step": "C2H2* → C2H2(g), in the dose and purge of CH3CH2OH. Its barrier on the bare face is 2.76 eV. Made ten times faster both ways, it raises the growth a few cycles later from 3.8e-05 to 0.00026, the most of 29 tried that pile up no residue. Over the last 20 of 200 more cycles the mean growth is 0.00048 with that haste, and 3.6e-05 without."}}, "RPBE": {"outcomes": {"50 to 650 °C": "no growth of Co"}, "°C": [100, 150, 200, 250, 300, 350, 400], "Co in a cycle": [0, 0, 0, 0, 0, 0, 0], "Co from the precursor alone, with no sink for its carbon": [0, 0, 0, 0, 0, 0, 0], "Co from the precursor alone, if its residues can form solids, and its carbon graphite, with no barrier": [0, 0, 0, 0, 0, 0, 0], "C left in broken ligands by its first dose": [0, 0, 0, 0, 0, 0, 0], "at_400_°C_where_the_cycles_give_no_growth": {"left_on_each_nm2": {}}}, "rev-vdW-DF2, if every adsorbate crowds every other": {"50 to 650 °C": "no growth of Co, with solid C favoured"}}, "one_simulated_cycle": {"about": "Cycle 100 of rev-vdW-DF2's simulation at 400 °C, on each nm². Only the largest amounts are given.", "doses": [{"dose": "Co(acac)2", "gases_given_off_less_taken_up": {}, "left_after_its_purge": {"C*": 14}}, {"dose": "CH3CH2OH", "gases_given_off_less_taken_up": {"H2(g)": 0.053, "CH3CH2OH(g)": -0.053, "CH3CHO(g)": 0.053}, "left_after_its_purge": {"C*": 14}}]}, "simulated_window_up_to_400_°C": {"rev-vdW-DF2": "none", "r²SCAN+rVV10": "none", "optB88-vdW": "none", "RPBE": "none", "agreement": "No functional has one.", "rev-vdW-DF2, if every adsorbate crowds every other": "none"}}